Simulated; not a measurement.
{"formula": "K2SO4", "space_group": "Pnma", "property": "the electronic and static permittivities, Born charges and optical vibrations at Γ", "method": {"name": "the dielectric response, starting from the crystal as relaxed in BLYP", "program": "our DFT code", "run_in": "BLYP", "as_run": ["Our DFT code calculated the response to a field and the vibrations at Γ by perturbation theory in BLYP, for the relaxed crystal."], "by_quantity": ["birefringence: BLYP, of the electrons alone, at long wavelengths; in size", "refractive index: BLYP, of the electrons alone, at long wavelengths"], "in_general": "Perturbation theory gives the electronic permittivity and, except in most magnets, the Born charges. Where it can't take the ground state's functional, another stands in. Harmonic vibrations give the ions' part. Against measurements, r²SCAN's electronic permittivity was typically 5% off (HSE06's 2%), at worst 31% high or 66% low, and the top frequency 3%. Across 120 crystals, r²SCAN's static permittivity was typically 4% off below 20, and 21% above. Our DFT code gives the electrons' response and force constants. A repeat uses VASP. Our own scripts take slopes where runs give only forces or Berry phases, impose symmetry and sum rules, find the modes, and apply Gonze and Lee's formulas."}, "notes": ["Our DFT code calculated the response to a field and the vibrations at Γ by perturbation theory in BLYP, for the relaxed crystal."], "caution": "Some of these results are doubtful; see the notes after them.", "structure": {"cell": {"a": 7.679, "b": 5.984, "c": 10.382}, "sites": [["K", "4c", -0.0042, 0.25, 0.2049], ["K", "4c", 0.3217, 0.25, 0.9215], ["S", "4c", 0.2738, 0.25, 0.5858], ["O", "4c", 0.1863, 0.25, 0.455], ["O", "4c", 0.4673, 0.25, 0.5702], ["O", "8d", 0.2175, 0.0441, 0.6586]], "relaxed_in": "BLYP", "starting_structure": "a measured one from the Crystallography Open Database"}, "values": {"electronic_permittivity": 2.25, "static_permittivity": 8.2, "refractive_index": 1.5, "birefringence": 0.004, "lowest_optical_vibration_at_Γ_in_cm⁻¹": -19, "highest_vibration_at_Γ_without_the_longitudinal_shift_in_cm⁻¹": 1087, "highest_vibration_at_Γ_with_the_longitudinal_shift_in_cm⁻¹": 1108}, "notes_on_the_results": {"notes": ["Electronic permittivity ε∞, with the ions held: 2.25 along a, 2.25 along b and 2.24 along c, with a mean of 2.25. Well below the gap and above the vibrations, the mean gives a refractive index of 1.500, and the birefringence is 0.004.", "Born charges in e, as means over directions: K1 +1.24, K2 +1.20, S +3.14, O1 −1.40 (principal values −2.15, −1.03 and −1.03), O2 −1.36 (principal values −2.19, −0.96 and −0.93), O3 −1.41 (principal values −2.21, −1.01 and −1.00).", "Static permittivity, with the ions free and the cell held: 6.45 along a, 9.67 along b and 8.59 along c, with a mean of 8.24. Of the 5.99 that the ions add to the mean, 1.26 comes from the vibration at 102 cm⁻¹ (kinetic energy 66% K and 25% O), 0.95 from that at 130 cm⁻¹ (61% K, 27% O and 12% S) and 0.78 from that at 100 cm⁻¹ (64% K and 27% O). No mean frequency of the polar vibrations is given, since the lowest vibration came out imaginary.", "Optical vibrations at Γ, without the longitudinal shift, run from 19i to 1087 cm⁻¹, and number 81. The lowest one's kinetic energy is 69% O and 23% K, and the highest one's 54% O and 46% S. With the field that a long polar wave brings, the highest frequency in any direction is 1108 cm⁻¹.", "The lowest frequency is too near zero to tell whether the crystal would distort, since for such a vibration a real one under 29 cm⁻¹ can't be told from an imaginary one.", "By site, the lowest vibration's kinetic energy is 45% O2, 24% O3, 12% K1 and 10% K2."], "on_the_method": {"caveats": ["No mean frequency of the polar vibrations is given, since the lowest vibration came out imaginary.", "The lowest frequency is too near zero to tell whether the crystal would distort, since for such a vibration a real one under 29 cm⁻¹ can't be told from an imaginary one."]}}, "run_times": {"this_calculation": ["Our DFT code, BLYP DFPT Γ-point phonons, permittivity and Born charges with their ground state (28 atoms, 24 k-points): 7.5 min on 16 vCPUs (Intel Xeon)."]}}